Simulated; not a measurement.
{"formula": "Cu3SbF12", "space_group": "Im-3m", "property": "magnetic moments under pressure", "method": {"name": "r²SCAN, from cells of slightly less and more volume with the shape and atoms relaxed, at 0 K", "program": "dft", "known_error": "In our tests of r²SCAN on three strongly magnetic metals, the net moment's fall with pressure was within 12% of the measured one in two of them, but three times too small in YFe₂, and in 29 crystals whose d ln m/d ln V was 1 or more, another meta-GGA found no magnetic order in half, and typically differed by a factor of two in the rest."}, "notes": ["The values leave out spin–orbit coupling.", "The remaining notes are on the crystal's structure and ground state.", "Without a U, r²SCAN can turn an insulating oxide or halide with moments into a metal.", "r²SCAN can give a metal moments that are too large, or that the real one lacks, and can choose the wrong order."], "structure": {"cell": {"a": 7.748}, "sites": [["Cu", "6b", 0, 0.5, 0.5], ["Sb", "2a", 0, 0, 0], ["F", "12d", 0.25, 0, 0.5], ["F", "12e", 0.242, 0, 0]], "relaxed_in": "r²SCAN", "starting_structure": "a calculated one from the Materials Project"}, "values": {"log_moment_slope_with_log_volume": 0.06, "hydrostatic_bulk_modulus_GPa": 91.7}, "ground_state": {"method": "r²SCAN", "program": "dft", "energy_above_hull_meV_per_atom": 71, "magnetic_order": "antiferromagnetic"}, "notes_on_the_results": {"notes": ["With 2% less and more volume (steps of 0.02 in ln V), and the shape and atoms relaxed, in the same magnetic order, the pressure changes by +1.93 and −1.73 GPa, which is a bulk modulus of 91.7 GPa.", "The integral of the spin density's size, which is 0.20 μB per atom, changes by −0.16% when squeezed and by +0.10% when stretched, so d ln m/d ln V is 0.06.", "The remaining notes are on the crystal's structure and ground state.", "The ground state's Fermi level lies about 0.2 eV below a gap of about 0.6 eV, with 2 holes between them for every 32 atoms."]}, "run_times": {"this_property": ["r²SCAN relaxation in a fixed cell, 3 runs (32 atoms, 256 k-points, spin-polarised): from 28 s (1 step) to 53 s (3 steps) on 16 vCPUs (AMD EPYC), summing to 2.1 min."]}}